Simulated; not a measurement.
{"formula": "CeY3S6", "space_group": "P2_1/m", "property": "orbital make-up of the electronic states", "method": {"name": "r²SCAN, with Löwdin's projections of the states", "program": "our DFT code", "known_error": "In our tests on 61 crystals, our DFT code and VASP agreed within 0.05 eV on a centre and 1 point on a share nine times in ten, but another choice of orbitals often changes a share by 10 to 60% of itself, and typically moves a centre by 0.1 eV, or by 0.3 for an early metal's d and 0.7 for a metal's p."}, "notes": ["Our DFT code projects the states on free atoms' orbitals, made orthogonal by Löwdin's method, and our own script averages over energy, so counts and shares are approximate.", "A shell's centre is the mean energy of the middle 80% of its filled states, over all its element's atoms, and its marks are the means around their 10% and 90% points. Its count includes its share of the bonds, so a formally empty shell has one too.", "The shares of the highest filled and the lowest empty state are means over any states that are degenerate with them. Those within 0.3 eV can differ, since a flatter band nearby can outweigh that state.", "The rest of the states lies in shells that aren't named, such as most elements' outer s, or in no orbital, as between the atoms. Most metals' empty p shells aren't projected on, so their neighbours' counts and shares take in part of that weight.", "The d shells of Ce and Y are wide enough to take in part of the neighbours' states, so their weight in the filled states can be too high.", "These states are calculated without spin–orbit coupling, which would split Ce 4f.", "The remaining notes are on the crystal's structure and ground state.", "r²SCAN leaves the 4f electron of trivalent Ce at the Fermi level, which can make an insulator a metal. A partly filled 4f shell has several states in r²SCAN, and a calculation can end in one that is up to 0.1 eV per atom above the lowest.", "Beside the open 4f shell of trivalent Ce, Eu or Yb, the gap in r²SCAN usually opens at the 4f levels, and was 4 to 8 times too narrow in our tests on five oxides.", "r²SCAN can choose the wrong magnetic order, or give one to a crystal that really has none."], "caution": "The crystal's structure or ground state is in some doubt; see the notes after the results.", "structure": {"cell": {"a": 11.098, "b": 4.008, "c": 11.361, "beta": 108.73}, "sites": [["Ce", "2e", 0.0487, 0.25, 0.1936], ["Y", "2e", 0.1611, 0.25, 0.5865], ["Y", "2e", 0.4408, 0.25, 0.3328], ["Y", "2e", 0.6797, 0.25, 0.0017], ["S", "2e", 0.1177, 0.25, 0.9627], ["S", "2e", 0.395, 0.25, 0.5589], ["S", "2e", 0.4775, 0.25, 0.1114], ["S", "2e", 0.7347, 0.25, 0.7721], ["S", "2e", 0.8046, 0.25, 0.2511], ["S", "2e", 0.9178, 0.25, 0.5935]], "relaxed_in": "r²SCAN", "starting_structure": "a calculated one from the Materials Project"}, "values": {"filled_shells": {"Ce 5d": {"electrons_per_atom": 1.7, "centre_eV": null, "lower_mark_eV": null, "upper_mark_eV": -2.0}, "Ce 4f": {"electrons_per_atom": 1.2, "centre_eV": -0.23, "lower_mark_eV": -2.3, "upper_mark_eV": 0.0}, "Y 4d": {"electrons_per_atom": 1.7, "centre_eV": null, "lower_mark_eV": null, "upper_mark_eV": -2.1}, "S 3p": {"electrons_per_atom": 4.7, "centre_eV": -2.97, "lower_mark_eV": -4.3, "upper_mark_eV": -1.7}}, "shares_within_0.3_eV_of_the_valence_band_top_percent": {"Ce 4f": 97, "S 3p": 1, "Y 4d": 1}, "shares_within_0.3_eV_of_the_conduction_band_bottom_percent": {"Y 4d": 36, "Ce 5d": 32, "Ce 4f": 20, "S 3p": 8, "the rest": 5}, "shares_of_the_highest_filled_state_percent": {"Ce 4f": 98, "S 3p": 2}, "shares_of_the_lowest_empty_state_percent": {"Y 4d": 41, "Ce 5d": 36, "S 3p": 10, "Ce 4f": 8, "the rest": 6}}, "ground_state": {"method": "r²SCAN", "program": "our DFT code", "energy_above_hull_meV_per_atom": 0, "magnetic_order": "antiferromagnetic", "kind_of_order_is_decided_in_this_method": false}, "notes_on_the_results": {"notes": ["Part of Ce 5d lies far down, among the s bands, which pull its lower mark down to −12.3 eV, and can pull its centre too, which comes out at −4.23 eV, so neither is given as a value.", "Part of Y 4d lies far down, among the s bands, which pull its lower mark down to −12.6 eV, and can pull its centre too, which comes out at −4.27 eV, so neither is given as a value.", "Energies are from the valence-band top, and states are counted down to −12 eV, or −17 for Ce 5d, Y 4d and S 3p. A shell may have gaps between its marks, so its centre is a mean and needn't be a level. Weight in a distant band can pull a mark far out, and the centre too.", "The remaining notes are on the crystal's structure and ground state.", "The magnetic order is undecided, since the lowest states are too close to rank with confidence.", "The gap depends on the order: in r²SCAN and on the same k-points, another state, with a net moment of 1.0 μB per formula unit, has a gap that is 0.09 eV narrower."]}, "run_times": {"this_property": ["Our DFT code, r²SCAN single point with density of states (40 atoms, 36 k-points, 252-point k-mesh for the density of states, spin-polarised): 33 min on 16 vCPUs (AMD EPYC)."]}}